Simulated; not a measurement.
{"formula": "Mg3NF3", "space_group": "Pm-3m", "property": "large polarons", "method": {"name": "r²SCAN, by Fröhlich's model and Feynman's solution of it, from the band masses, the Born charges and the vibrations at Γ", "program": "dft", "known_error": "In our tests on six simple semiconductors and halides, the electrons' coupling lay within 20% of the value that follows from measurements in five (listed by Devreese, arXiv:cond-mat/0004497) and was half of it in CuCl (whose measured phonon we took from memory), and holes, edges of d or f bands and compounds of Pb, Bi or Po weren't tested."}, "notes": ["Masses are in electron masses, at the polar phonons' energy from each band edge, and α is the Fröhlich coupling. The model leaves out short-range forces, which can trap a carrier whatever its α.", "The remaining notes are on the crystal's structure and ground state.", "The gap in r²SCAN is typically 20 to 30% too narrow, by our tests."], "caution": "Some of these results are doubtful; see the notes after them.", "values": {"electron_frohlich_coupling": 2.28, "electron_polaron_binding_meV": 171, "electron_polaron_mass_m_e": 0.64, "hole_frohlich_coupling": 4.67, "hole_polaron_binding_meV": 364, "hole_polaron_mass_m_e": 7.2, "mean_longitudinal_polar_phonon_meV": 73}, "structure": {"cell": {"a": 4.205}, "sites": [["Mg", "3c", 0, 0.5, 0.5], ["N", "1b", 0.5, 0.5, 0.5], ["F", "3d", 0.5, 0, 0]], "relaxed_in": "r²SCAN", "starting_structure": "a measured one from the Crystallography Open Database"}, "ground_state": {"method": "r²SCAN", "program": "dft", "energy_above_hull_meV_per_atom": 0, "magnetic_order": "none"}, "notes_on_the_results": {"notes": ["ε∞ is 2.63 and ε₀ is 8.15, and 1/ε∞ − 1/ε₀, as a mean over directions, is 0.258. The longitudinal polar modes that screen most lie between 58 and 88 meV.", "Electrons, at Γ: the conductivity mass is 0.41, and α uses ⟨√m⟩² = 0.41. Summed over the polar modes, α is 2.28, and with a mean phonon of 73 meV the length √(ħ/2mω) is 11.3 Å. The polaron is bound by 171 meV, and its mass is 0.64.", "Holes, at Γ: the conductivity mass is 2.2, and α uses ⟨√m⟩² = 1.7, over 3 bands. Summed over the polar modes, α is 4.67, and with a mean phonon of 73 meV the length √(ħ/2mω) is 5.5 Å. The polaron is bound by 364 meV, and its mass is 7.2. The bands' mixing, which is left out, would make the polaron heavier. By direction and band, the masses run from about 0.56 to 2.8 or more, so one mass stands for them only roughly. So heavy a carrier, with so short a length, may really be a small polaron, which this model doesn't describe."]}, "run_times": {"this_property": ["r²SCAN DFPT Γ-point phonons, permittivity and Born charges with their ground state (7 atoms, 128 k-points, 128-point k-mesh for the field's response in a reduced basis): 56 s on 4 vCPUs (AMD EPYC).", "r²SCAN single point with band energies (7 atoms, 128 k-points, bands at 49 k-points): 2 s on 4 vCPUs (AMD EPYC).", "Together these used 3.9 vCPU-minutes."]}}